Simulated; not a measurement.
{"formula": "Ni3AuGe6", "space_group": "R-3m", "property": "Mössbauer parameters", "of": {"nucleus": "197Au"}, "method": {"name": "r²SCAN", "program": "dft", "known_error": "Those of linear gold(I) were 11 to 38% too small, and those of square-planar gold(III) up to 1.9 mm/s off, most of all where the measured one is near zero."}, "notes": ["Spin–orbit coupling is left out, which can move the gradients at and beside Au. In our tests it moved some heavy elements' by next to nothing, and Bi's in Bi₂Se₃ by over half.", "The line was fitted to shifts from −1.47 to +2.45 mm/s, so one outside that range may be further off."], "values": {"sites": {"Au": {"isomer_shift_mm_per_s": null, "quadrupole_splitting_mm_per_s": -2.71, "Vzz_1e21_V_per_m2": -25.6, "asymmetry": 0, "Vzz_axis": "along c (towards a neighbouring Ni)"}}}, "structure": {"cell": {"a": 3.92, "c": 35.354}, "sites": [["Ni", "3a", 0, 0, 0], ["Ni", "6c", 0, 0, 0.4267], ["Au", "3b", 0, 0, 0.5], ["Ge", "6c", 0, 0, 0.0702], ["Ge", "6c", 0, 0, 0.211], ["Ge", "6c", 0, 0, 0.3585]], "relaxed_in": "r²SCAN", "starting_structure": "a guess, made by putting other elements into another crystal's structure, and relaxing or resizing it with learned potentials"}, "ground_state": {"method": "r²SCAN", "program": "dft", "energy_above_hull_meV_per_atom": 37, "magnetic_order": "none"}, "notes_on_the_results": {"notes": ["The parameters are for atoms at rest. Velocities are for the γ ray of 77.3 keV. The splitting has the sign of eQVzz, for the ground level's tabulated quadrupole moment Q of +547 mb (Stone, IAEA, INDC(NDS)-0833, 2021).", "At Au the isomer shift comes out as +2.84 mm/s.", "By Löwdin's projections in the DFT code, Au's d orbitals hold 9.57 electrons, and dxy + dx²−y² − (dxz + dyz)/2 − dz² is +0.03, with z along the axis of Vzz. These counts move charge from anions to cations, so they compare only between sites with like neighbours, and to about 0.03 electron. A positive imbalance makes Vzz more positive, but uneven p orbitals, which aren't counted, often outweigh it.", "The isomer shift is against a source in Pt, from the density at the nucleus by a straight line that is fitted to the measured shifts of 12 sites. It misses those by nearly a fifth of their range, so the shift isn't given as a value."]}, "run_times": {"this_property": ["r²SCAN single point with electric field gradients (10 atoms, 2,646 k-points): 2.9 min on 4 vCPUs (Intel Xeon).", "r²SCAN single point with electric field gradients on a coarser k-mesh as a check (10 atoms, 1,352 k-points): 2.0 min on 4 vCPUs (Intel Xeon).", "r²SCAN single point (10 atoms, 675 k-points): 28 s on 4 vCPUs (AMD EPYC).", "Together these used 21 vCPU-minutes."]}}